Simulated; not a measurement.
{"formula": "RbKSeS", "space_group": "P3m1", "property": "electric field gradients and quadrupole couplings", "method": {"name": "r²SCAN+rVV10", "program": "dft", "known_error": "In our tests on 74 crystals, 83 quadrupole couplings of various elements lay typically 10% from the measured ones, and within 25% four times in five, though small ones can be far off."}, "notes": ["The gradients are for atoms at rest. Vzz is the tensor's principal value of largest size. A coupling is the size of eQVzz/h, for the isotope's tabulated quadrupole moment Q (Stone, IAEA, INDC(NDS)-0833, 2021).", "The remaining notes are on the crystal's structure and ground state.", "The gap in r²SCAN+rVV10 is typically 20 to 30% too narrow, by our tests."], "structure": {"cell": {"a": 5.155, "c": 5.89}, "sites": [["Rb", "1a", 0, 0, 0], ["K", "1b", "1/3", "2/3", 0.471], ["Se", "1c", "2/3", "1/3", 0.6812], ["S", "1c", "2/3", "1/3", 0.2928]], "relaxed_in": "r²SCAN+rVV10", "starting_structure": "a calculated one from the Alexandria database"}, "values": {"sites": {"Rb": {"Vzz_1e21_V_per_m2": -0.149, "asymmetry": 0.0, "isotope": "87Rb", "quadrupole_coupling_size_MHz": 0.481, "highest_NQR_line_MHz": 0.241}, "K": {"Vzz_1e21_V_per_m2": 0.78, "asymmetry": 0.0, "Vzz_axis": "along c", "isotope": "39K", "quadrupole_coupling_size_MHz": 1.13, "highest_NQR_line_MHz": 0.567}, "Se": {"Vzz_1e21_V_per_m2": 64.7, "asymmetry": 0.0}, "S": {"Vzz_1e21_V_per_m2": 27.5, "asymmetry": 0.0, "isotope": "33S", "quadrupole_coupling_size_MHz": 46.1, "highest_NQR_line_MHz": 23.1}}}, "ground_state": {"method": "r²SCAN+rVV10", "program": "dft", "energy_above_hull_meV_per_atom": 19, "magnetic_order": "none"}, "run_times": {"this_property": ["r²SCAN+rVV10 single point with electric field gradients (4 atoms, 7×7×7 k-mesh): 15 s on 4 vCPUs (Intel Xeon)."]}}